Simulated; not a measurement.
{"formula": "Zr4InGe7", "space_group": "I-4m2", "property": "orbital make-up of the electronic states", "method": {"name": "r²SCAN, with Löwdin's projections of the states", "program": "our DFT code", "known_error": "In our tests on 61 crystals, our DFT code and VASP agreed within 0.05 eV on a centre and 1 point on a share nine times in ten, but another choice of orbitals often changes a share by 10 to 60% of itself, and typically moves a centre by 0.1 eV, or by 0.3 for an early metal's d and 0.7 for a metal's p."}, "notes": ["Our DFT code projects the states on free atoms' orbitals, made orthogonal by Löwdin's method, and our own script averages over energy, so counts and shares are approximate.", "A shell's centre is the mean energy of the middle 80% of its filled states, over all its element's atoms, and its marks are the means around their 10% and 90% points. Its count includes its share of the bonds, so a formally empty shell has one too.", "Energies are from the Fermi level, and states are counted down to −17 eV. A shell may have gaps between its marks, so its centre is a mean and needn't be a level. Weight in a distant band can pull a mark far out, and the centre too.", "Densities of states are of both spins, and are converged to about 5%, except beside narrow peaks and in dips. Those at the Fermi level are averaged over about 0.1 eV, so beside a steep edge they take in its tail.", "The rest of the states lies in shells that aren't named, such as most elements' outer s, or in no orbital, as between the atoms. Most metals' empty p shells aren't projected on, so their neighbours' counts and shares take in part of that weight.", "These states are calculated without spin–orbit coupling, which would split In 5p."], "structure": {"cell": {"a": 3.839, "c": 30.437}, "sites": [["Zr", "4e", 0, 0, 0.1787], ["Zr", "4f", 0, 0.5, 0.0768], ["In", "2a", 0, 0, 0], ["Ge", "2b", 0, 0, 0.5], ["Ge", "2c", 0, 0.5, 0.25], ["Ge", "2d", 0, 0.5, 0.75], ["Ge", "4e", 0, 0, 0.3452], ["Ge", "4f", 0, 0.5, 0.5953]], "relaxed_in": "r²SCAN", "starting_structure": "a calculated one, made by putting other elements into a structure from the Materials Project or the Crystallography Open Database and relaxing it with the learned potential PET-OMat"}, "values": {"filled_shells": {"Zr 4d": {"electrons_per_atom": 3.2, "centre_eV": -2.52, "lower_mark_eV": -7.2, "upper_mark_eV": -0.6}, "In 5s": {"electrons_per_atom": 1.0, "centre_eV": -6.13, "lower_mark_eV": -10.5, "upper_mark_eV": -2.5}, "In 5p": {"electrons_per_atom": 2.0, "centre_eV": -4.15, "lower_mark_eV": -10.1, "upper_mark_eV": -0.9}, "Ge 4s": {"electrons_per_atom": 1.4, "centre_eV": -8.88, "lower_mark_eV": -11.4, "upper_mark_eV": -4.3}, "Ge 4p": {"electrons_per_atom": 2.7, "centre_eV": -3.47, "lower_mark_eV": -8.0, "upper_mark_eV": -1.4}}, "states_at_the_fermi_level_per_eV_per_atom": 0.23, "mean_states_per_eV_per_atom_in_ranges_from_the_fermi_level": {"−1.5 to 0 eV": 0.38, "−0.3 to 0 eV": 0.23, "0 to 0.3 eV": 0.23, "0 to 1.5 eV": 0.4}, "shares_at_the_fermi_level_percent": {"Zr 4d": 59, "Ge 4p": 29, "Ge 4s": 5, "In 5p": 4, "the rest": 3}, "states_at_the_fermi_level_per_eV_per_atom_of_its_element": {"Zr 4d": 0.41, "In 5s": 0.009, "In 5p": 0.12, "Ge 4s": 0.02, "Ge 4p": 0.11}}, "ground_state": {"method": "r²SCAN", "program": "our DFT code", "energy_above_hull_meV_per_atom": 21, "magnetic_order": "none"}, "notes_on_the_results": {"notes": ["Within 1.5 eV of the Fermi level the density of states, per eV and atom and averaged over about 0.1 eV, is highest (0.62) at the upper end of that range. Within 1.5 eV of the Fermi level it is lowest (0.13) at +0.30 eV."]}, "run_times": {"this_property": ["Our DFT code, r²SCAN single point with density of states (12 atoms, 9×9×9 k-mesh, 17×17×17 k-mesh for the density of states): 1.9 min on 16 vCPUs (AMD EPYC)."]}}